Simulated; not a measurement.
{"formula": "Na2Ca3Br8", "space_group": "C2/m", "property": "refractive index and optical absorption", "method": {"name": "r²SCAN+rVV10 by independent particles, moved to HSE06's gap, without excitons, local fields, phonons or spin–orbit coupling", "program": "dft", "known_error": "In our tests on 54 crystals with direct gaps over 1.2 eV, it missed the refractive index measured below the gap by 3% on average, while Abbe numbers were about a quarter too high, and absorption near the edge was often only half the measured."}, "notes": ["The onsets rest on HSE06's gap, which is too narrow in such halides, and leave out excitons, which lower a real edge and so take back part of that error. In our tests on five, that gap lay from 1.5 eV under the measured edge of absorption to 0.3 above it.", "The remaining notes are on the crystal's structure and ground state.", "The gap of a halide in r²SCAN+rVV10 is typically 25 to 35% too narrow, by our tests."], "caution": "Some of these results are doubtful; see the notes after them.", "structure": {"cell": {"a": 13.383, "b": 8.446, "c": 7.217, "beta": 92.49}, "sites": [["Na", "4i", 0.2825, 0, 0.9769], ["Ca", "2a", 0, 0, 0], ["Ca", "4h", 0, 0.2547, 0.5], ["Br", "4i", 0.1198, 0, 0.3385], ["Br", "4i", 0.3789, 0, 0.6369], ["Br", "8j", 0.126, 0.2319, 0.8375]], "relaxed_in": "r²SCAN+rVV10", "starting_structure": "a calculated one from the Alexandria database"}, "values": {"refractive_index_at_long_wavelengths": 1.73, "electronic_permittivity": 3.0, "refractive_index_at_589_nm": 1.76, "refractive_index_at_589_nm_by_polarisation": {"along a": 1.76, "perpendicular to the ab plane": 1.77, "along b": 1.77}, "birefringence_at_long_wavelengths": 0.011, "birefringence_at_589_nm": 0.012, "abbe_number": 34, "onset_of_direct_absorption_at_1_per_μm_eV": 5.89, "onset_above_band_gap_eV": 0.11, "onset_of_direct_absorption_at_10_per_μm_eV": 6.21, "direct_absorption_at_589_nm_per_μm": 0, "efficiency_of_an_ideal_solar_cell_0.5_μm_thick_by_direct_absorption_percent": 0.0}, "ground_state": {"method": "r²SCAN+rVV10", "program": "dft", "energy_above_hull_meV_per_atom": 19, "magnetic_order": "none"}, "notes_on_the_results": {"notes": ["Every transition is moved up by 0.54 eV, which makes the least direct gap 5.78 eV, as in HSE06. That is also its band gap.", "The transition across r²SCAN+rVV10's least direct gap, at Γ, is allowed: its Kane energy 2|p|²/m is 2.68 eV, as a mean over polarisations. Another strong transition lies only 0.14 eV higher, and isn't counted.", "Some polarisation reaches 1 per μm at 5.80 eV, and at 6.00 eV all of them do, a spread of 0.20 eV. The first polarisation lies at 19° from a and the last along b, 90° apart.", "Up to 13 eV, the mean ε₂, smoothed by 0.1 eV, has peaks of 4.2 at 7.2 eV and 5.4 at 8.6 eV.", "Spin–orbit coupling, which is left out, narrows the least direct gap by 0.13 eV, and may move the onsets by as much.", "The remaining notes are on the crystal's structure and ground state.", "The crystal's relaxation moved far from the starting structure."]}, "run_times": {"this_property": ["HSE06 single point with band energies (13 atoms, 18 k-points, bands at 5 k-points): 16 s on 16 vCPUs (AMD EPYC).", "r²SCAN+rVV10 single point with independent-particle optics (13 atoms, 48 k-points, 12-point k-mesh for the optics, 138 bands, k·p interpolation between the k-points): 81 s on 4 vCPUs (AMD EPYC).", "r²SCAN+rVV10 single point with independent-particle optics (13 atoms, 48 k-points, 1 k-point for the optics, 54 empty bands): 29 s on 4 vCPUs (AMD EPYC).", "Together these used 12 vCPU-minutes."]}}